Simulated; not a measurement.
{"material": "amorphous SiO₂/largely crystalline HfO₂ with an oxide layer of 75% Nb and 25% Ga", "family": "dipole layers between amorphous silica and largely crystalline hafnia", "design": {"dopant": "Ga", "codopant": "Nb", "share": 75}, "added_cations_1e14_per_cm2": {"Ga": 1.81, "Nb": 5.44}, "method": "Learned potentials made this structure. NEP89 quenched the two films, and PET-MAD relaxed them, and then, with every mass set to 25 u, melted the middle of the stack at 5000 K, held it at 3200 K for 4.5 ps, cooled it to 1400 K in 9 ps and then to 100 K, and relaxed it. r²SCAN at 500 eV (PAW, Γ point, dipole correction) then relaxed it for up to 12 steps, towards 0.12 eV/Å. Atoms tagged 0 stayed where the potentials put them, and those tagged 2 moved as one body. The undoped stacks' and crystalline oxides' values were calculated beforehand in the DFT code, with the same PAW files. A threshold shift is the vacuum step of a blank, which is the same stack with a layer of HfO₂, less this stack's.", "check_against_measurements": "This method missed its check: for six elements, differences between mean shifts were 0.32 V off, where 0.25 was allowed and predicting no change gives 0.44. That supports a large change's direction, and not its size. The other quantities are unchecked. No measured shift was compared for Ga. No measured shift was compared for Nb.", "limits": "There is no silicon channel, gate metal or fixed charge, and the layer was put at the interface by hand. The potentials have no explicit long-range electrostatics. PET-MAD's energies favour large dipoles more than r²SCAN's do, so it probably exaggerates differences between layers. The slab's free faces can set its gap. The melt's height is fixed by an assumed volume for each oxide, which the added thickness mostly repeats.", "note": "This is one small glass. Its step scatters from glass to glass by 0.6 to 1.2 V, depending on the layer, so only the mean of many is a prediction. A state's shares are as the DFT code divides it among the atoms, and another division would give other shares.", "zero_of_the_shifts": "The blank only adds HfO₂ to HfO₂, which should shift nothing, yet its vacuum step lies 0.26 ± 0.05 V from that of the stack with no layer, for an unknown cause. So the zero of these shifts is unsure by about that much, and those from the blank were mostly more negative than the measured ones. This layer's mean shift is negative from the blank and positive from the stack with no layer, so the calculation doesn't show which way it moves a threshold.", "threshold_shift_of_all_cells_V": {"mean": -0.053, "standard_error": 0.064, "cells": 125, "mean_from_the_stack_with_no_layer": 0.201}, "r2SCAN": {"vacuum_step_hafnia_less_silica_eV": -2.82, "slab_gap_eV": 1.956, "highest_filled_state_shares": {"O": 0.95, "Si": 0.05, "Hf": 0.01, "Nb": 0.0, "Ga": 0.0}, "lowest_empty_state_shares": {"O": 0.31, "Si": 0.0, "Hf": 0.04, "Nb": 0.65, "Ga": 0.0}, "threshold_shift_V": 1.717, "largest_force_left_eV_per_angstrom": 0.115, "dopants": {"Ga": {"effective_coordination_number": 4.45, "oxygen_bond_angstrom": 1.912, "share_of_its_oxygens_on_Si": 0.0, "share_of_its_oxygens_on_Hf": 0.78}, "Nb": {"effective_coordination_number": 4.82, "oxygen_bond_angstrom": 1.931, "share_of_its_oxygens_on_Si": 0.28, "share_of_its_oxygens_on_Hf": 0.52}}, "Si_O_Si_bridges": 42, "oxygens_on_one_Si": 12, "O_O_bonds": 0}, "structure_from_the_learned_potentials": {"cell_angstrom": [10.5, 10.5, 29.0], "elements": "O Si O Si O O Si Si O Si O Si O O O O Si O O O O Si Si O O O Si O O O O O Si O O O O Si O O O O Si O O Si Si Si O O O Si O O Si O O O O O O Si Si O O O O O Si Si Si Si O O O O O Hf O Hf O Hf O O O O Hf O O O Hf O O O Hf Hf O O O O O Hf O O O Hf O O O O O Hf Hf Hf Hf Hf Hf O O Hf O O O O Hf Hf O Hf O O Hf O Hf O O O O Hf Hf Hf O O O O O O O O Nb O Nb Nb O O O Nb O O O O Ga O O O Nb Nb Ga O O O", "tags": "11000111100000111010100001100110101010001001010000001100100111111111110012121112111122121221121111122122122212211212212221221212222211112212121111111111111111111111111111", "positions_angstrom": [[4.049, 0.519, 9.112], [7.389, 3.675, 10.545], [5.775, 4.204, 5.32], [0.482, 7.724, 5.963], [7.397, 4.171, 7.33], [2.814, 3.764, 9.726], [5.406, 0.119, 10.038], [2.7, 10.324, 12.568], [1.024, 4.689, 11.537], [7.151, 4.893, 5.883], [1.87, 5.605, 8.198], [2.647, 4.184, 8.209], [4.549, 8.046, 6.221], [10.038, 4.964, 7.194], [6.876, 2.654, 9.386], [7.375, 5.158, 9.869], [6.391, 6.404, 9.567], [0.224, 9.252, 5.419], [7.407, 7.721, 9.606], [6.677, 8.81, 7.334], [5.555, 1.14, 11.231], [1.114, 0.074, 5.871], [10.056, 5.0, 5.563], [2.691, 8.866, 8.124], [0.391, 0.531, 7.239], [0.783, 7.136, 12.035], [1.992, 3.474, 11.078], [0.072, 7.45, 7.538], [1.223, 1.496, 5.09], [10.239, 6.068, 9.724], [9.484, 1.299, 12.267], [8.544, 4.627, 5.059], [3.328, 9.587, 9.533], [0.797, 4.043, 5.083], [3.145, 3.132, 12.114], [3.434, 2.932, 5.374], [6.871, 10.353, 9.412], [5.918, 7.465, 6.852], [4.088, 4.281, 7.473], [10.306, 6.548, 5.081], [3.973, 0.638, 13.044], [8.363, 1.619, 7.424], [0.286, 5.98, 8.219], [0.961, 2.283, 10.796], [2.669, 10.062, 5.924], [7.978, 6.45, 13.078], [9.507, 0.617, 8.047], [7.537, 9.067, 8.679], [5.611, 6.534, 8.144], [2.092, 7.518, 5.911], [8.942, 9.605, 8.151], [4.738, 3.371, 6.277], [8.98, 3.326, 10.74], [9.695, 1.036, 9.584], [7.131, 2.637, 7.814], [1.788, 3.089, 7.336], [9.045, 5.812, 12.048], [5.706, 2.26, 7.047], [6.842, 6.506, 5.915], [3.738, 7.128, 12.354], [4.772, 9.037, 10.148], [9.882, 1.995, 10.842], [5.088, 6.214, 12.191], [5.156, 6.088, 10.585], [10.275, 1.556, 14.88], [2.481, 9.797, 10.979], [1.63, 9.85, 16.462], [2.567, 9.082, 13.708], [10.419, 0.74, 13.44], [10.484, 5.896, 11.307], [1.808, 2.898, 5.699], [3.081, 8.616, 6.559], [8.624, 7.74, 13.776], [2.059, 8.979, 23.937], [0.324, 0.236, 18.371], [5.559, 8.977, 23.933], [9.208, 2.773, 20.004], [0.273, 6.788, 19.8], [7.167, 8.333, 18.312], [3.81, 2.58, 23.499], [2.189, 2.638, 19.524], [3.932, 1.457, 19.722], [0.154, 2.674, 17.863], [4.565, 2.831, 14.775], [3.812, 4.049, 22.108], [7.311, 4.048, 22.118], [3.986, 4.917, 15.098], [2.068, 6.536, 23.882], [10.083, 9.74, 13.887], [0.309, 4.052, 22.121], [7.309, 2.575, 23.504], [2.196, 1.771, 16.3], [7.246, 0.266, 18.343], [9.059, 6.535, 23.889], [3.743, 6.671, 19.848], [0.405, 1.582, 19.843], [5.624, 5.431, 20.226], [2.122, 7.908, 20.011], [3.812, 5.192, 18.477], [2.063, 3.728, 23.929], [7.313, 1.323, 21.918], [8.934, 9.389, 18.53], [3.818, 6.577, 21.923], [0.302, 1.326, 21.923], [1.973, 5.399, 20.223], [5.562, 5.166, 22.406], [0.307, 9.298, 22.124], [7.312, 6.576, 21.927], [7.416, 5.508, 18.302], [3.808, 9.297, 22.117], [9.057, 3.726, 23.937], [5.595, 4.129, 18.495], [1.986, 4.232, 18.226], [3.811, 7.828, 23.51], [1.988, 9.342, 18.587], [0.309, 7.831, 23.517], [9.059, 5.167, 22.413], [2.03, 0.201, 20.263], [5.561, 1.283, 23.869], [7.31, 7.828, 23.513], [3.808, 1.322, 21.918], [9.074, 0.2, 20.218], [7.312, 9.295, 22.119], [5.561, 6.533, 23.883], [4.879, 2.445, 12.626], [0.308, 2.579, 23.507], [5.31, 7.951, 19.833], [5.56, 10.411, 22.4], [0.311, 6.578, 21.932], [9.057, 8.978, 23.941], [2.058, 10.414, 22.406], [5.557, 3.725, 23.93], [7.195, 6.91, 19.806], [0.247, 8.201, 18.34], [5.524, 2.736, 20.03], [9.038, 5.369, 20.209], [2.058, 1.287, 23.874], [9.058, 10.415, 22.407], [7.322, 1.577, 19.826], [2.062, 5.168, 22.407], [1.432, 0.766, 12.948], [9.056, 1.284, 23.88], [4.326, 10.286, 15.83], [5.664, 0.228, 20.334], [3.962, 10.311, 18.544], [2.577, 4.365, 16.392], [4.869, 4.99, 13.24], [4.454, 2.455, 17.787], [0.556, 1.118, 16.536], [7.71, 5.354, 14.274], [7.645, 5.51, 16.13], [2.148, 7.051, 13.352], [8.884, 4.262, 16.615], [8.979, 7.902, 20.036], [8.564, 7.115, 16.266], [9.751, 8.395, 15.161], [3.789, 7.131, 15.086], [5.735, 4.975, 16.405], [6.502, 3.495, 11.859], [0.904, 7.559, 15.038], [4.073, 1.666, 16.107], [6.54, 6.896, 12.522], [7.408, 3.047, 18.352], [2.283, 5.37, 13.944], [3.185, 8.823, 15.75], [9.041, 4.138, 18.628], [5.727, 9.537, 18.826], [0.225, 5.279, 18.334], [9.418, 9.78, 16.486], [3.222, 8.069, 17.518]]}, "structure_after_r2SCAN": {"cell_angstrom": [10.5, 10.5, 29.0], "elements": "O Si O Si O O Si Si O Si O Si O O O O Si O O O O Si Si O O O Si O O O O O Si O O O O Si O O O O Si O O Si Si Si O O O Si O O Si O O O O O O Si Si O O O O O Si Si Si Si O O O O O Hf O Hf O Hf O O O O Hf O O O Hf O O O Hf Hf O O O O O Hf O O O Hf O O O O O Hf Hf Hf Hf Hf Hf O O Hf O O O O Hf Hf O Hf O O Hf O Hf O O O O Hf Hf Hf O O O O O O O O Nb O Nb Nb O O O Nb O O O O Ga O O O Nb Nb Ga O O O", "tags": "11000111100000111010100001100110101010001001010000001100100111111111110012121112111122121221121111122122122212211212212221221212222211112212121111111111111111111111111111", "positions_angstrom": [[4.048, 0.521, 9.077], [7.42, 3.67, 10.531], [5.775, 4.204, 5.32], [0.482, 7.724, 5.963], [7.397, 4.171, 7.33], [2.82, 3.757, 9.727], [5.398, 0.113, 9.994], [2.74, 10.318, 12.532], [1.052, 4.702, 11.542], [7.151, 4.893, 5.883], [1.87, 5.605, 8.198], [2.647, 4.184, 8.209], [4.549, 8.046, 6.221], [10.038, 4.964, 7.194], [6.886, 2.654, 9.387], [7.41, 5.156, 9.866], [6.423, 6.393, 9.543], [0.224, 9.252, 5.419], [7.42, 7.717, 9.601], [6.677, 8.81, 7.334], [5.525, 1.138, 11.189], [1.114, 0.074, 5.871], [10.056, 5.0, 5.563], [2.691, 8.866, 8.124], [0.391, 0.531, 7.239], [0.761, 7.144, 12.019], [2.011, 3.474, 11.082], [0.072, 7.45, 7.538], [1.223, 1.496, 5.09], [10.231, 6.056, 9.72], [9.499, 1.275, 12.263], [8.544, 4.627, 5.059], [3.333, 9.589, 9.503], [0.797, 4.043, 5.083], [3.164, 3.14, 12.125], [3.434, 2.932, 5.374], [6.874, 10.356, 9.407], [5.918, 7.465, 6.852], [4.088, 4.281, 7.473], [10.306, 6.548, 5.081], [3.995, 0.641, 13.046], [8.363, 1.619, 7.424], [0.286, 5.98, 8.219], [0.975, 2.282, 10.831], [2.669, 10.062, 5.924], [7.989, 6.421, 13.051], [9.507, 0.617, 8.047], [7.537, 9.067, 8.679], [5.611, 6.534, 8.144], [2.092, 7.518, 5.911], [8.942, 9.605, 8.151], [4.738, 3.371, 6.277], [9.008, 3.318, 10.734], [9.715, 1.018, 9.59], [7.131, 2.637, 7.814], [1.788, 3.089, 7.336], [9.055, 5.769, 12.04], [5.706, 2.26, 7.047], [6.842, 6.506, 5.915], [3.757, 7.122, 12.3], [4.77, 9.038, 10.122], [9.9, 1.983, 10.838], [5.117, 6.222, 12.157], [5.196, 6.066, 10.566], [10.321, 1.489, 14.867], [2.496, 9.802, 10.956], [1.702, 9.855, 16.395], [2.639, 9.049, 13.65], [10.445, 0.69, 13.413], [10.486, 5.881, 11.292], [1.808, 2.898, 5.699], [3.081, 8.616, 6.559], [8.679, 7.674, 13.773], [2.166, 8.888, 23.871], [0.404, 0.196, 18.3], [5.666, 8.886, 23.867], [9.31, 2.686, 19.958], [0.378, 6.713, 19.736], [7.258, 8.254, 18.258], [3.917, 2.489, 23.434], [2.314, 2.552, 19.46], [4.042, 1.372, 19.643], [0.261, 2.662, 17.86], [4.644, 2.823, 14.733], [3.919, 3.958, 22.043], [7.418, 3.957, 22.052], [4.07, 4.896, 15.04], [2.175, 6.445, 23.816], [10.107, 9.685, 13.844], [0.416, 3.961, 22.055], [7.415, 2.484, 23.438], [2.291, 1.796, 16.249], [7.351, 0.196, 18.282], [9.165, 6.444, 23.823], [3.84, 6.58, 19.785], [0.521, 1.519, 19.785], [5.742, 5.34, 20.169], [2.235, 7.823, 19.937], [3.909, 5.081, 18.454], [2.17, 3.637, 23.863], [7.42, 1.232, 21.852], [9.031, 9.306, 18.478], [3.924, 6.487, 21.857], [0.408, 1.235, 21.857], [2.06, 5.311, 20.163], [5.669, 5.076, 22.34], [0.414, 9.207, 22.058], [7.419, 6.485, 21.861], [7.543, 5.428, 18.249], [3.915, 9.206, 22.051], [9.164, 3.636, 23.871], [5.696, 4.044, 18.427], [2.062, 4.155, 18.155], [3.917, 7.738, 23.444], [2.074, 9.269, 18.513], [0.416, 7.74, 23.451], [9.166, 5.077, 22.347], [2.124, 0.114, 20.197], [5.667, 1.193, 23.803], [7.416, 7.737, 23.448], [3.915, 1.232, 21.852], [9.181, 0.112, 20.162], [7.418, 9.204, 22.053], [5.668, 6.442, 23.817], [4.913, 2.437, 12.576], [0.414, 2.489, 23.441], [5.396, 7.854, 19.748], [5.667, 10.32, 22.334], [0.418, 6.487, 21.866], [9.164, 8.888, 23.875], [2.164, 10.324, 22.34], [5.664, 3.635, 23.864], [7.292, 6.819, 19.738], [0.346, 8.146, 18.301], [5.624, 2.637, 19.97], [9.153, 5.273, 20.158], [2.164, 1.197, 23.808], [9.164, 10.324, 22.341], [7.431, 1.496, 19.762], [2.169, 5.077, 22.341], [1.461, 0.727, 12.944], [9.162, 1.194, 23.814], [4.374, 10.238, 15.756], [5.774, 0.121, 20.27], [4.067, 10.217, 18.489], [2.652, 4.384, 16.348], [4.911, 4.992, 13.195], [4.565, 2.363, 17.716], [0.679, 1.075, 16.479], [7.708, 5.318, 14.237], [7.752, 5.426, 16.09], [2.164, 7.031, 13.283], [8.974, 4.149, 16.559], [9.072, 7.808, 19.968], [8.709, 7.006, 16.233], [9.835, 8.328, 15.122], [3.93, 7.102, 15.042], [5.829, 4.922, 16.387], [6.548, 3.487, 11.856], [1.052, 7.573, 15.019], [4.163, 1.608, 16.017], [6.555, 6.917, 12.524], [7.513, 2.969, 18.315], [2.356, 5.365, 13.9], [3.253, 8.763, 15.647], [9.161, 4.046, 18.562], [5.826, 9.452, 18.748], [0.316, 5.242, 18.265], [9.47, 9.665, 16.447], [3.255, 8.01, 17.422]]}, "run_times": ["melt and quench of 2 cells with the learned potential PET-MAD, 64 runs (170 atoms): 2,083 to 6,668 s each on 4 vCPUs (AMD EPYC, Intel Xeon).", "r²SCAN relaxation, 128 runs (170 atoms): 102 to 1,479 s each on 16 vCPUs (AMD EPYC, Intel Xeon).", "HSE06 single point, 4 runs (170 atoms): 487 to 857 s each on 16 vCPUs (AMD EPYC, Intel Xeon)."]}